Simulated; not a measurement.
{"step": "Si3H8* → SiH3SiH2* + SiH3*", "covered_by": "acac*, 3 in the cell, or 1.9 a nm²", "abbreviations": {"acac": "acetylacetonate, C5H7O2"}, "face": "NiSi(111)", "about": "Part of a network of reactions for the thermal atomic layer deposition of NiSi on itself. The slab was cut from the crystal at rev-vdW-DF2's lattice (a = 5.156, b = 3.364, c = 5.600 Å), and is 8.2 Å thick, with its lowest 57% of atoms held and Ni and Si outermost. In rev-vdW-DF2 it had the lowest surface energy, by only 1 to 3%, of 39 endings of 9 low-index faces that aren't polar, each in its smallest cell, at chemical potentials midway between those of the film's equilibria with its two neighbouring solids. In rev-vdW-DF2's tests of this slab with Cl, CO and an adatom, a finer k-mesh than the energies' moved an energy of adsorption by up to 0.01 eV (0.8%), a wider cell (where the site was the same) by 0.009 eV (0.7%), and more held layers by 0.03 eV (2.3%), where the percentages are of those energies' mean size.", "method": "Plane-wave PAW DFT in our DFT code. rev-vdW-DF2 made the structures and vibrations, from starts that learned potentials proposed, and r²SCAN+rVV10, optB88-vdW and RPBE are single points on those structures. optB88-vdW is close kin to rev-vdW-DF2, so their agreement shows little. RPBE has no dispersion, so it binds large fragments too weakly, to the slab and to each other. A star marks what is adsorbed. Energies are electronic, with no zero-point energy unless they say so. PET-MAD ran with D3 dispersion. The slab is Ni56Si64, with its lowest 68 atoms held, in a cell of 1.54 nm² by 27.5 Å, with a dipole correction. Its k-mesh is 2×2 shifted for structures and 3×3 shifted for energies, which are extrapolated from a Gaussian smearing of 0.2 eV. Each energy had a search for lower electronic states. rev-vdW-DF2's also tested for a magnet, and the other methods have spin only where it found one. In a bond or a structure the slab's atoms are marked (s) and the layer's (l), and z is from the slab's highest atom under the layer alone. Atoms count as bonded within 1.22 times the sum of their covalent radii plus 0.1 Å, and hollows of different stacking aren't told apart. Wavenumbers are with the slab held still, so by the reduced mass the stretch of a bond to one of its atoms is too low, by up to about half where that atom is much the lighter. The layer is held still too, so the stretch of a heavy atom's bond to one of its light atoms can be several times too low. The layer's copies are spectators, and whatever the equation names is added to them. Every structure has that same count, which stay whole on the slab but are arranged anew, and its energy is taken against the layer alone, as its own search arranged it, which needn't be the lowest way. What is added can squeeze the spectators into the rest of a small cell, which can cost more than on a wide face at this coverage. Only a metal atom that is added, bare or in a complex, may bond to spectators, and not if one of its ligands is their like. Any other bond to one counts as another species, and so as another step. Whether such a layer would form, or last at a process's temperature, isn't tested here. Each reactant and product is at its lowest found, in a cell of its own with the whole layer. But Si3H8* was sought by landing the free molecule, so a lower form may lie behind a barrier. A path may pass through such a form, and the values still count from the given one.", "the_layer_alone_in_rev-vdW-DF2": {"copies_by_their_bonds": {"C to 1 Ni; C to 1 Si; O to 1 Si (×2)": 2, "C to 1 Si (×2); O to 1 Ni; O to 1 Si": 1}}, "search": "The learned potential PET-MAD began 18 scans and 40 guesses with the bonds half made, tried tops in 112 further arrangements of the spectators, and refined the lowest. Another search began from a low pose of Si3H8* that DFT had relaxed. DFT tried only the lowest few paths, and a lower one may exist. Moves between sites, of the spectators too, are taken to be faster than the step.", "known_errors": ["Against 15 barriers of small molecules on Ru, Rh, Ir and NiAl, derived from measurements (three are those of functionals that match molecular beams, one of them RPBE), the mean absolute error was 0.41 eV (46% of the mean size) in rev-vdW-DF2, 0.50 (55%) in r²SCAN+rVV10, 0.35 (39%) in optB88-vdW and 0.16 (18%) in RPBE. On average rev-vdW-DF2 put the 7 from the gas 0.56 eV (77%) too low, the 5 splittings on the surface 0.29 eV (31%) too low and the 3 recombinations 0.28 eV (22%) too high. In rev-vdW-DF2, 29 differences between them of over 0.2 eV (0.87 on average) were 58% off, and 86% had the right sign. So rev-vdW-DF2 missed our pass mark (0.2 eV and 25%, with differences under 50% off and 85% right in sign). RPBE met it. Trends between faces are barely tested. No measured case had a halogen, a precursor or a large ligand, or was on Mo or a silicide.", "That check is of clean faces. Among spectators only two values were checked, water's binding among O on Ru and CO's barrier to burning among O on Rh (with 0.44 of a layer, against the measured 0.5), and the mean absolute error was 0.18 eV (20% of the mean size) in rev-vdW-DF2, 0.33 (37%) in r²SCAN+rVV10, 0.18 (21%) in optB88-vdW and 0.27 (30%) in RPBE. These are too few for a pass.", "A lower arrangement may exist. A fragment that is no step's reactant has seldom had such a start.", "Of 161 random states and tops on covered faces, a search twice as long from another seed found one lower by over 0.1 eV for 29 (18%), by 1.12 eV at most, and only a higher one for 25. It found one for 1 of the 2 that had none.", "In 14 random cases with no spin in the narrower cells, VASP's r²SCAN+rVV10 gave the saddles' heights over their two ends within 0.008 eV of this program's on average (1.0% of their mean size), and 0.04 eV at worst."], "outcome": "On the lowest proposed path DFT couldn't converge this step's saddle, so the barrier is only an estimate, which may be too high or too low. The top is no stationary point: DFT relaxed it with its reacting coordinates held where PET-MAD's path was highest, and with springs on any other bond within the adsorbate that was about to part. ", "top_above_the_reactants_eV": {"clean": {"rev-vdW-DF2": 0.53, "r²SCAN+rVV10": 0.39, "optB88-vdW": 0.81, "RPBE": 0.87}}, "top_above_the_free_molecule_eV": {"clean": {"rev-vdW-DF2": -0.07, "r²SCAN+rVV10": -0.25, "optB88-vdW": 0.14, "RPBE": 1.15}}, "top_above_the_products_eV": {"clean": {"rev-vdW-DF2": 1.95, "r²SCAN+rVV10": 1.98, "optB88-vdW": 2.23, "RPBE": 2.26}}, "reaction_energy_eV": {"covered": {"rev-vdW-DF2": -1.17, "r²SCAN+rVV10": -1.37, "optB88-vdW": -1.11, "RPBE": -0.93, "range": "0.44 eV, 38% of their mean size (0.26 eV without RPBE)", "signs": "agree"}, "clean": {"rev-vdW-DF2": -1.43, "r²SCAN+rVV10": -1.6, "optB88-vdW": -1.42, "RPBE": -1.39}}, "in_rev-vdW-DF2": {"apart": {"Si3H8*": "it lies clear of the slab", "SiH3SiH2*": "Si to 1 Si", "SiH3*": "Si to 1 Si"}, "at_the_top": {"bonds_to_the_slab_Å": {"Si5–Ni(s)": [2.46], "Si5–Si(s)": [2.83], "Si8–Ni(s)": [2.29, 2.33], "Si8–Si(s)": [2.67], "H10–Ni(s)": [1.51]}, "own_bonds_Å": {"Si1–H2": 1.5, "Si1–H3": 1.5, "Si1–H4": 1.5, "Si1–Si5": 2.33, "Si5–H6": 1.5, "Si5–H7": 1.52, "Si5–Si8": 2.63, "Si8–H9": 1.51, "Si8–H10": 1.77, "Si8–H11": 1.49}, "bader_charge_e": 0.08, "bader_charges_e": {"Si1": 1.91, "Si5": 1.22, "Si8": 1.73}, "work_function_eV": {"the_layer_alone": 3.85, "with_it": 3.85}, "wavenumbers_cm-1": "78 94 123 131 136 185 208 245 279 341 425 436 475 483 524 607 640 688 730 835 838 874 899 908 964 1850 1958 2051 2080 2106 2117 2129 2137", "to_the_nearest_spectators_Å": ["Si8–O(l) 2.87", "Si1–H(l) 2.96", "Si1–O(l) 3.05"]}}, "notes": ["Some of the clean face's values are from a cell of another width.", "In RPBE the reactant lies above the free molecule at this structure, so barriers and rates from that state mean little there."], "doubts": ["Some of these results are doubtful; see the notes after them."], "notes_on_the_results": {"doubts": ["In rev-vdW-DF2 1 of 4 starts of Si3H8* didn't stay as they were. The lowest of those became SiH3SiH2SiH2* + H*, 0.23 eV above the given state, which may be short-lived.", "In rev-vdW-DF2 3 of 5 starts of Si3H8* on the clean face didn't stay as they were. The lowest of those became SiH3SiH2SiH2* + H*, 0.87 eV below the given state, which may be short-lived.", "The top, with the layer, moves an atom of the slab by about 1.09 Å, so it doesn't simply lie on the face as that was cut."]}, "run_times": ["a search for a fragment's layers with the learned potential PET-MAD (190 atoms): 1,984 s on 16 vCPUs (AMD EPYC).", "anneals by molecular dynamics, and relaxations with a learned potential, and not DFT (162 atoms): 159 s on one shared H100.", "relaxations with a learned potential, and not DFT (162 atoms): 2 s on one shared H100.", "rev-vdW-DF2 relaxation of a slab in our DFT code, 5 runs (162 atoms): 160 to 664 s each on 16 vCPUs (AMD EPYC).", "rev-vdW-DF2 single point on a slab in our DFT code, with a search for lower electronic states, 3 runs (162 to 173 atoms): 80 to 969 s each on 16 vCPUs (AMD EPYC, Intel Xeon).", "a search for a fragment's poses with the learned potential PET-MAD (131 atoms): 1,126 s on 16 vCPUs (AMD EPYC).", "a search for a step's saddles with the learned potential PET-MAD, 3 runs (131 to 173 atoms): 5,986 to 9,071 s each on 16 vCPUs (AMD EPYC, Intel Xeon).", "a search for a fragment's poses among spectators with the learned potential PET-MAD (173 atoms): 1,388 s on 16 vCPUs (AMD EPYC).", "rev-vdW-DF2 search for a saddle and its ends in our DFT code, with the learned potential PET-MAD choosing the steps, 2 runs (173 atoms): 2,331 to 7,313 s each on 16 vCPUs (AMD EPYC).", "r²SCAN+rVV10 single point on a slab in our DFT code, with a search for lower electronic states, 2 runs (162 to 173 atoms): 442 to 1,018 s each on 16 vCPUs (AMD EPYC, Intel Xeon).", "optB88-vdW single point on a slab in our DFT code, with a search for lower electronic states, 2 runs (162 to 173 atoms): 122 to 354 s each on 16 vCPUs (AMD EPYC, Intel Xeon).", "RPBE single point on a slab in our DFT code, with a search for lower electronic states, 2 runs (162 to 173 atoms): 87 to 108 s each on 16 vCPUs (AMD EPYC, Intel Xeon).", "rev-vdW-DF2 force constants of an adsorbate by finite differences in our DFT code, 2 runs (173 atoms): 1,359 to 1,596 s each on 16 vCPUs (Intel Xeon)."]}